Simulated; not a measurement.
{"formula": "Li2Pd3B", "space_group": "P4_332", "property": "sound speeds, the Debye temperature, and rough estimates of the thermal conductivity", "method": {"name": "Christoffel's equation for sound, starting from the crystal as relaxed in PBE+D3", "program": "dft", "in_general": "The elastic constants, from strained cells in the ground state's own method, give the speeds and the Debye temperature. Cahill's model gives the conductivity of a glass, and Slack's formula a rough one for the crystal, with no scattering calculated and the anharmonicity guessed from Poisson's ratio. In our test on 51 measured crystals, with r²SCAN's elastic constants, Slack's was typically off by a factor of 2.6, either way. The ground state's own program gives the stresses. Our own scripts fit the elastic constants to them, and apply the published formulas."}, "structure": {"cell": {"a": 6.717}, "sites": [["Li", "8c", 0.4448, 0.4448, 0.4448], ["Pd", "12d", 0.125, 0.6943, 0.5557], ["B", "4a", 0.125, 0.125, 0.125]], "relaxed_in": "PBE+D3", "starting_structure": "a measured one from the Crystallography Open Database"}, "values": {"longitudinal_sound_speed_of_a_polycrystal_in_km/s": null, "shear_sound_speed_of_a_polycrystal_in_km/s": null, "Debye_mean_of_the_sound_speeds_in_km/s": null, "highest_sound_speed_in_any_direction_in_km/s": null, "lowest_sound_speed_in_any_direction_in_km/s": null, "acoustic_impedance_of_a_polycrystal_in_MRayl": null, "Debye_temperature_from_the_elastic_constants_in_K": null, "least_lattice_thermal_conductivity_at_300_K_by_Cahill's_model_in_W/(m_K)": null, "lattice_thermal_conductivity_at_300_K_by_Slack's_formula_in_W/(m_K)": null}, "notes_on_the_results": {"notes": ["Sound, from the elastic constants by the DFT code's PBE+D3: not settled. Two cells with opposite strains lie on average 1.00 meV per atom lower than they would if their stress were linear in the strain, so the stresses give no reliable elastic constants. That happens where a strain of that size tips the atoms towards another arrangement."]}, "run_times": {"this_calculation": ["PBE+D3 relaxation in a fixed cell for the elastic constants, 3 runs (24 atoms, 10×10×10 k-mesh): from 23 s (3 steps) to 10 min (13 steps) on 16 vCPUs (AMD EPYC), summing to 17 min.", "PBE+D3 single point for the elastic constants (24 atoms, 10×10×10 k-mesh): 10 s on 16 vCPUs (AMD EPYC).", "Together these used 4.5 vCPU-hours."]}}